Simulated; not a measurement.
{"formula": "HfV3O9", "space_group": "Cc", "property": "electric field gradients and quadrupole couplings", "method": {"name": "r²SCAN+U (U = 1 eV on V)", "program": "dft", "known_error": "In our tests on 74 crystals, none a known magnet or with a U, 83 quadrupole couplings lay typically 10% from the measured ones, but small ones can be far off, and in four salts with nearly degenerate d orbitals Fe's Mössbauer splittings were mostly 1.6 to 3 times too large."}, "notes": ["The gradients are for atoms at rest. Vzz is the tensor's principal value of largest size. A coupling is the size of eQVzz/h, for the isotope's tabulated quadrupole moment Q (Stone, IAEA, INDC(NDS)-0833, 2021). A site's number counts its element's sites in the structure's order.", "Spin–orbit coupling is left out, which can move the gradients at and beside Hf. In our tests it moved some heavy elements' by next to nothing, and Bi's in Bi₂Se₃ by over half.", "The gradients are those of the magnetic state, whose order, uneven filling of the orbitals or slight distortion can give a site a gradient or an asymmetry that the structure's symmetry forbids. Where it makes a site's atoms differ, the largest is given. An NQR line leaves out the hyperfine field of that order, which would split it.", "The remaining notes are on the crystal's structure and ground state.", "r²SCAN+U can choose the wrong magnetic order, or give one to a crystal that really has none.", "A U can give moments to a compound with one d electron that really has none, as it does the metal SrVO₃, and VO₂, whose ions really pair."], "caution": "Some of these results are doubtful; see the notes after them.", "values": {"sites": {"Hf": {"Vzz_1e21_V_per_m2": -3.81, "asymmetry": 0.52, "isotope": "177Hf", "quadrupole_coupling_size_MHz": 310, "highest_NQR_line_MHz": 64.6}, "V1": {"Vzz_1e21_V_per_m2": -5.24, "asymmetry": 0.5, "Vzz_axis": "at 61° to its shortest bond (to O)", "isotope": "51V", "quadrupole_coupling_size_MHz": 6.59, "highest_NQR_line_MHz": 1.38}, "V2": {"Vzz_1e21_V_per_m2": 2.96, "asymmetry": 0.66, "Vzz_axis": "at 66° to its shortest bond (to O)", "isotope": "51V", "quadrupole_coupling_size_MHz": 3.72, "highest_NQR_line_MHz": 0.76}, "V3": {"Vzz_1e21_V_per_m2": 2.59, "asymmetry": 0.38, "Vzz_axis": "at 77° to its shortest bond (to O)", "isotope": "51V", "quadrupole_coupling_size_MHz": 3.26, "highest_NQR_line_MHz": 0.688}, "O1": {"Vzz_1e21_V_per_m2": -2.29, "asymmetry": 0.38, "isotope": "17O", "quadrupole_coupling_size_MHz": 1.42, "highest_NQR_line_MHz": 0.414}, "O2": {"Vzz_1e21_V_per_m2": -2.67, "asymmetry": 0.33, "isotope": "17O", "quadrupole_coupling_size_MHz": 1.65, "highest_NQR_line_MHz": 0.486}, "O3": {"Vzz_1e21_V_per_m2": 2.68, "asymmetry": 0.64, "isotope": "17O", "quadrupole_coupling_size_MHz": 1.66, "highest_NQR_line_MHz": 0.466}, "O4": {"Vzz_1e21_V_per_m2": 4.02, "asymmetry": 0.4, "isotope": "17O", "quadrupole_coupling_size_MHz": 2.49, "highest_NQR_line_MHz": 0.724}, "O5": {"Vzz_1e21_V_per_m2": 4.03, "asymmetry": 0.63, "isotope": "17O", "quadrupole_coupling_size_MHz": 2.5, "highest_NQR_line_MHz": 0.703}, "O6": {"Vzz_1e21_V_per_m2": 4.37, "asymmetry": 0.24, "isotope": "17O", "quadrupole_coupling_size_MHz": 2.7, "highest_NQR_line_MHz": 0.802}, "O7": {"Vzz_1e21_V_per_m2": 2.78, "asymmetry": 0.38, "isotope": "17O", "quadrupole_coupling_size_MHz": 1.72, "highest_NQR_line_MHz": 0.503}, "O8": {"Vzz_1e21_V_per_m2": -2.46, "asymmetry": 0.98, "isotope": "17O", "quadrupole_coupling_size_MHz": 1.52, "highest_NQR_line_MHz": 0.405}, "O9": {"Vzz_1e21_V_per_m2": 2.21, "asymmetry": 0.86, "isotope": "17O", "quadrupole_coupling_size_MHz": 1.37, "highest_NQR_line_MHz": 0.37}}}, "structure": {"cell": {"a": 14.562, "b": 7.153, "c": 10.452, "beta": 126.57}, "sites": [["Hf", "4a", 0, 0.2433, 0], ["V", "4a", 0.1284, 0.4064, 0.8181], ["V", "4a", 0.2543, 0.0413, 0.7553], ["V", "4a", 0.3645, 0.3987, 0.6746], ["O", "4a", 0.0259, 0.3536, 0.8425], ["O", "4a", 0.091, 0.4554, 0.1606], ["O", "4a", 0.1451, 0.0828, 0.1007], ["O", "4a", 0.2005, 0.192, 0.8217], ["O", "4a", 0.2467, 0.4907, 0.5038], ["O", "4a", 0.3242, 0.1715, 0.6953], ["O", "4a", 0.3497, 0.1072, 0.4005], ["O", "4a", 0.4042, 0.4695, 0.3333], ["O", "4a", 0.4708, 0.3779, 0.6549]], "relaxed_in": "r²SCAN+U (U = 1 eV on V)", "starting_structure": "a calculated one from the Alexandria database"}, "ground_state": {"method": "r²SCAN+U", "program": "dft", "energy_above_hull_meV_per_atom": 49, "magnetic_order": "ferromagnetic", "kind_of_order_is_decided_in_this_method": false}, "notes_on_the_results": {"notes": ["By Löwdin's projections, V1's d orbitals hold 3.21 electrons, and dxy + dx²−y² − (dxz + dyz)/2 − dz² is −0.27, with z along the axis of Vzz; V2's d orbitals hold 3.20 electrons, and dxy + dx²−y² − (dxz + dyz)/2 − dz² is +0.12, with z along the axis of Vzz; V3's d orbitals hold 3.21 electrons, and dxy + dx²−y² − (dxz + dyz)/2 − dz² is +0.06, with z along the axis of Vzz. These counts move charge from anions to cations, so they compare only between sites with like neighbours, and to about 0.03 electron. A positive imbalance makes Vzz more positive, but uneven p orbitals, which aren't counted, often outweigh it.", "Where the asymmetry is near 1, Vzz's sign and axis say little.", "The remaining notes are on the crystal's structure and ground state.", "The magnetic order is undecided, since the lowest states are too close to rank with confidence.", "The electrons with a U may settle in several states, and this is the lowest that a search found in this cell."]}, "run_times": {"this_property": ["r²SCAN+U single point with electric field gradients (26 atoms, 96 k-points, spin-polarised): 66 s on 16 vCPUs (AMD EPYC).", "r²SCAN+U single point (26 atoms, 96 k-points, spin-polarised): 1.8 min on 16 vCPUs (AMD EPYC).", "Together these used 46 vCPU-minutes."]}}